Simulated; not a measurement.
{"formula": "Mn4Ni8Ga3Ge", "space_group": "R-3m", "property": "Bader charges", "method": {"name": "r²SCAN, with Bader's analysis of the density", "program": "our DFT code", "known_error": "In our tests on over 100 crystals, our DFT code's and VASP's mean charges of an element differed by 0.01 e in the median, and by about 0.3 e at most, in perchlorates, where our DFT code's match a calculation with all the electrons."}, "notes": ["Sites are numbered by element in the order of the structure's list, and are given only where an element's atoms differ by 0.05 e or more.", "A Bader charge is not an oxidation state: in a salt it's usually smaller, and in an alloy it also counts how the atoms share the space.", "Our own script averages the atoms' charges, and gives any maximum of the density on a bond between two like atoms of a non-metal or metalloid to those atoms.", "Electrons between the atoms, as in an electride, count as an atom's unless the density has a maximum there.", "The remaining notes are on the crystal's structure and ground state.", "r²SCAN can give a metal moments that are too large, or that the real one lacks, and can choose the wrong order."], "values": {"mean_charges_e": {"Mn": 0.67, "Ni": -0.4, "Ga": 0.21, "Ge": -0.1}, "charges_of_unlike_sites_e": {"Ni1": -0.43, "Ni2": -0.34, "Ni3": -0.43, "Ni4": -0.41}, "mean_basin_volumes_Å3": {"Mn": 10.5, "Ni": 12.4, "Ga": 12.3, "Ge": 14.1}}, "structure": {"cell": {"a": 4.08, "c": 39.99}, "sites": [["Mn", "6c", 0, 0, 0.1245], ["Mn", "6c", 0, 0, 0.3751], ["Ni", "6c", 0, 0, 0.0622], ["Ni", "6c", 0, 0, 0.187], ["Ni", "6c", 0, 0, 0.3125], ["Ni", "6c", 0, 0, 0.4376], ["Ga", "3a", 0, 0, 0], ["Ga", "6c", 0, 0, 0.2498], ["Ge", "3b", 0, 0, 0.5]], "relaxed_in": "r²SCAN", "starting_structure": "a calculated one, made by putting other elements into a structure from the Materials Project or the Crystallography Open Database and relaxing it with the learned potential PET-OMat"}, "ground_state": {"method": "r²SCAN", "program": "our DFT code", "energy_above_hull_meV_per_atom": 13, "magnetic_order": "ferromagnetic"}, "run_times": {"this_property": ["Our DFT code, r²SCAN single point with Bader charges (16 atoms, 1,024 k-points, spin-polarised): 97 s on 16 vCPUs (AMD EPYC)."]}}